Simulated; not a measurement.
{"formula": "Zr2Ir4Zn3", "space_group": "C2/m", "property": "Mössbauer parameters", "of": {"nucleus": "193Ir"}, "method": {"name": "r²SCAN", "program": "dft", "known_error": "These runs use's own PAW data, which differ from the ground state's."}, "notes": ["Spin–orbit coupling is left out, which can move the gradients at and beside Ir. In our tests it moved some heavy elements' by next to nothing, and Bi's in Bi₂Se₃ by over half.", "The line was fitted to shifts from −2.26 to +0.26 mm/s, so one outside that range may be further off."], "structure": {"cell": {"a": 8.498, "b": 4.128, "c": 8.228, "beta": 105.44}, "sites": [["Zr", "4i", 0.3239, 0, 0.7783], ["Ir", "4i", 0.0205, 0, 0.3473], ["Ir", "4i", 0.3397, 0, 0.1114], ["Zn", "2a", 0, 0, 0], ["Zn", "4i", 0.3491, 0, 0.4406]], "relaxed_in": "r²SCAN", "starting_structure": "a calculated one from the Alexandria database"}, "values": {"sites": {"Ir1": {"isomer_shift_mm_per_s": 0.26, "quadrupole_splitting_mm_per_s": 0.61, "Vzz_1e21_V_per_m2": 3.62, "asymmetry": 0.73, "Vzz_axis": "at 55° to its shortest bond (to Ir)"}, "Ir2": {"isomer_shift_mm_per_s": 0.37, "quadrupole_splitting_mm_per_s": 2.34, "Vzz_1e21_V_per_m2": 15.1, "asymmetry": 0.08, "Vzz_axis": "at 46° to its shortest bond (to Zn)"}}, "mean_isomer_shift_mm_per_s": 0.32}, "ground_state": {"method": "r²SCAN", "program": "dft", "energy_above_hull_meV_per_atom": 71, "magnetic_order": "none"}, "notes_on_the_results": {"notes": ["The parameters are for atoms at rest. Velocities are for the γ ray of 73 keV. The splitting has the sign of eQVzz, for the ground level's tabulated quadrupole moment Q of +751 mb (Stone, IAEA, INDC(NDS)-0833, 2021). A site's number counts its element's sites in the structure's order.", "By Löwdin's projections in the DFT code, Ir1's d orbitals hold 8.21 electrons, and dxy + dx²−y² − (dxz + dyz)/2 − dz² is −0.04, with z along the axis of Vzz; Ir2's d orbitals hold 8.16 electrons, and dxy + dx²−y² − (dxz + dyz)/2 − dz² is −0.09, with z along the axis of Vzz. These counts move charge from anions to cations, so they compare only between sites with like neighbours, and to about 0.03 electron. A positive imbalance makes Vzz more positive, but uneven p orbitals, which aren't counted, often outweigh it.", "The isomer shift is against Ir metal, from the density at the nucleus by a straight line that is fitted to the measured shifts of 7 sites. So few sites make the known error itself unsure, and five of them are complex ions, which we calculated in salts of our own choice."]}, "run_times": {"this_property": ["r²SCAN single point with electric field gradients (9 atoms, 2,800 k-points): 92 s on 16 vCPUs (Intel Xeon).", "r²SCAN single point with electric field gradients on a coarser k-mesh as a check (9 atoms, 1,512 k-points): 72 s on 4 vCPUs (Intel Xeon).", "r²SCAN single point (9 atoms, 648 k-points): 39 s on 16 vCPUs (Intel Xeon).", "Together these used 40 vCPU-minutes."]}}